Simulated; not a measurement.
{"formula": "Sr2BiHfO6", "space_group": "P2_1/c", "property": "phonon spectrum", "method": {"name": "harmonic phonons by finite displacements in r²SCAN", "program": "The DFT code for the forces and phonopy 4.13 for the interpolation, with our own scripts for the force constants and sums", "known_error": "Our tests against measurement had no spectrum whose electrons changed their state."}, "notes": ["Wavevectors q are in the reciprocal axes of the conventional cell.", "The vibrations are calculated without spin–orbit coupling, which can shift them with such heavy atoms.", "The remaining notes are on the crystal's structure and ground state.", "Without a U, r²SCAN can turn an insulating oxide or halide with moments into a metal.", "r²SCAN can give a metal moments that are too large, or that the real one lacks, and can choose the wrong order."], "caution": "Some of these results are doubtful; see the notes after them.", "values": {"has_imaginary_modes": null, "highest_frequency_cm-1": null, "mean_frequency_cm-1": null, "zero_point_energy_meV_per_atom": null, "vibrational_entropy_J_per_K_mol_atoms": null, "isochoric_heat_capacity_J_per_K_mol_atoms": null}, "structure": {"cell": {"a": 5.859, "b": 5.971, "c": 10.186, "beta": 125.04}, "sites": [["Sr", "4e", 0.2598, 0.0427, 0.7496], ["Bi", "2a", 0, 0, 0], ["Hf", "2d", 0.5, 0, 0.5], ["O", "4e", 0.1698, 0.0303, 0.2596], ["O", "4e", 0.2609, 0.6982, 0.0456], ["O", "4e", 0.3534, 0.2163, 0.0494]], "relaxed_in": "r²SCAN", "starting_structure": "a calculated one from the Alexandria database"}, "ground_state": {"method": "r²SCAN", "program": "dft", "energy_above_hull_meV_per_atom": 62, "magnetic_order": "ferromagnetic", "kind_of_order_is_decided_in_this_method": false}, "notes_on_the_results": {"notes": ["The spectrum isn't settled, since shifts of the atoms by about 0.003 Å changed the energy or the moments by more than harmonic forces allow.", "So the following numbers, which the forces give all the same, don't count as values. They may be far off, and show neither that the crystal is stable nor that it would distort. They were found by frozen waves at 8 distinct wavevectors, interpolated by phonopy from a superlattice that is at least 11 Å across. The lowest mode is 299i cm⁻¹ at q = (0, 1/2, 1/2).", "At Γ the optical modes are at 33, 75, 84, 89, 94, 102, 107, 111, 111, 117, 117, 123, 135, 138, 143, 145, 153, 169, 173, 177, 178, 181, 189, 190, 199, 209, 217, 225, 227, 231, 234, 268, 273, 275, 287, 294, 301, 302, 322, 323, 340, 370, 379, 382, 385, 417, 418, 422, 429, 432, 445, 446, 516, 516, 521, 691 and 693 cm⁻¹. The whole spectrum's top is 694 cm⁻¹.", "On the zone's boundary, where a wave doubles the cell, the lowest mode at each point is 299i cm⁻¹ at q = (0, 1/2, 1/2), 293i cm⁻¹ at q = (0, 1/2, 0), 281i cm⁻¹ at q = (1/2, 0, 1/2), 236i cm⁻¹ at q = (1/2, 0, 0), 235i cm⁻¹ at q = (1/2, 1/2, 0), 63i cm⁻¹ at q = (0, 0, 1/2) and 10 cm⁻¹ at q = (1/2, 1/2, 1/2).", "With every imaginary mode, which is 3.2% of all, taken as a real one of the same size, the sums over the zone give a mean frequency of 255 cm⁻¹, a zero-point energy of 47.5 meV per atom, and at 298 K an entropy of 26.4 and a heat capacity of 21.5 J/(K·mol of atoms). The lowest gap in the spectrum runs from 521 to 666 cm⁻¹.", "The remaining notes are on the crystal's structure and ground state.", "The magnetic order is undecided, since no order with opposed spins was tried.", "By the formula's charges, its Bi has a partly filled s shell, so in the real crystal those ions may split into two valences, and have no moments. In our tests the lowest forms of BaBiO₃, SrBiO₃ and BiO₂ had two Bi sites and no moments."]}, "run_times": {"this_property": ["r²SCAN single point, 145 runs (spin-polarised): from 50 s (20 atoms, 192 k-points) to 23 min (40 atoms, 96 k-points) on 16 vCPUs, summing to 16 h.", "phonopy, phonon spectrum and thermal properties from given force constants (20 atoms): 3 s on 4 vCPUs (Intel Xeon).", "Together these used 252 vCPU-hours."]}}